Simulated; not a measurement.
{"formula": "FeAsS", "space_group": "P2_1/c", "property": "phonon spectrum", "method": {"name": "harmonic phonons by finite displacements in r²SCAN", "program": "The DFT code for the forces and phonopy 4.13 for the interpolation, with our own scripts for the force constants and sums", "known_error": "In our tests of r²SCAN on insulators without moments, the highest optical frequency at Γ, without any longitudinal shift, was typically 1.3% from the measured one (91 crystals) and the entropy at 298 K 1.2% (62), with nine in ten within about 6 and 4%, but one soft polar mode was 30% too low."}, "notes": ["The force constants are from frozen waves at 8 distinct wavevectors, on a superlattice that is at least 11 Å across.", "The LO–TO splitting is from Born charges and ε∞ found by perturbation theory with r²SCAN.", "The optical frequencies at Γ are without the shift of the longitudinal modes.", "The sums over the modes are given whether or not the crystal survives to each temperature, and leave out anharmonicity and thermal expansion.", "An instability between the calculated wavevectors could be missed, as could a weak one to a uniform strain.", "The Debye temperature is that of a Debye spectrum with the same mean frequency, and can lie far from the usual one, which rests on the sound waves.", "The dispersion's lines are in the reciprocal axes of the conventional cell, and run from Γ up to the wave that doubles the primitive cell. A point with * is interpolated, which is least sure for the lowest branches, and can make a real mode imaginary. At ζ = 0 the longitudinal modes have their shift for that direction.", "Wavevectors q are in the reciprocal axes of the conventional cell."], "structure": {"cell": {"a": 5.697, "b": 5.643, "c": 5.714, "beta": 111.72}, "sites": [["Fe", "4e", 0.2126, 0.0087, 0.2038], ["As", "4e", 0.3527, 0.6304, 0.1288], ["S", "4e", 0.1523, 0.1304, 0.8225]], "relaxed_in": "r²SCAN", "starting_structure": "a measured one from the Crystallography Open Database"}, "values": {"has_imaginary_modes": false, "highest_frequency_cm-1": 484, "optical_frequencies_at_gamma_cm-1": [149, 154, 183, 185, 186, 188, 211, 212, 223, 244, 260, 264, 267, 272, 278, 281, 282, 293, 294, 331, 342, 353, 355, 356, 360, 371, 372, 374, 395, 415, 448, 449, 452], "highest_longitudinal_frequency_at_gamma_cm-1": 484, "frequencies_at_zone_boundary_cm-1": {"q = (1/2, 0, 0)": [105, 120, 121, 127, 182, 187, 194, 198, 198, 206, 207, 217, 228, 241, 248, 262, 268, 279, 285, 294, 301, 312, 332, 336, 341, 350, 357, 368, 374, 380, 389, 398, 418, 447, 450, 464], "q = (0, 0, 1/2)": [114, 114, 124, 124, 182, 182, 185, 185, 203, 203, 213, 213, 252, 252, 261, 261, 267, 267, 292, 292, 306, 306, 325, 325, 345, 345, 363, 363, 384, 384, 388, 388, 432, 432, 458, 458], "q = (0, 1/2, 0)": [116, 116, 128, 128, 174, 174, 189, 189, 194, 194, 213, 213, 232, 232, 252, 252, 284, 284, 289, 289, 299, 299, 325, 325, 353, 353, 362, 362, 380, 380, 391, 391, 438, 438, 456, 456], "q = (1/2, 0, 1/2)": [143, 143, 148, 148, 177, 177, 183, 183, 201, 201, 207, 207, 240, 240, 263, 263, 267, 267, 290, 290, 314, 314, 319, 319, 350, 350, 359, 359, 368, 368, 392, 392, 432, 432, 466, 466], "q = (1/2, 1/2, 0)": [149, 149, 161, 161, 178, 178, 184, 184, 199, 199, 207, 207, 239, 239, 248, 248, 268, 268, 284, 284, 306, 306, 341, 341, 349, 349, 367, 367, 379, 379, 390, 390, 436, 436, 452, 452], "q = (0, 1/2, 1/2)": [150, 150, 161, 161, 171, 171, 182, 182, 200, 200, 206, 206, 242, 242, 263, 263, 281, 281, 285, 285, 293, 293, 334, 334, 354, 354, 360, 360, 376, 376, 394, 394, 435, 435, 451, 451], "q = (1/2, 1/2, 1/2)": [152, 152, 163, 163, 172, 172, 177, 177, 196, 196, 224, 224, 241, 241, 267, 267, 275, 275, 282, 282, 302, 302, 332, 332, 347, 347, 358, 358, 368, 368, 394, 394, 438, 438, 451, 451]}, "dispersion_cm-1": {"(ζ, 0, 0)": {"ζ = 0": [0, 0, 0, 149, 154, 183, 185, 186, 188, 211, 212, 224, 245, 260, 264, 267, 272, 278, 282, 293, 293, 306, 331, 342, 353, 355, 356, 360, 372, 372, 394, 395, 415, 449, 452, 469], "ζ = 1/4*": [61, 67, 111, 145, 154, 183, 184, 188, 194, 209, 211, 221, 241, 253, 262, 270, 273, 278, 280, 288, 298, 306, 333, 335, 350, 354, 356, 363, 375, 375, 393, 395, 416, 447, 451, 467], "ζ = 1/2": [105, 120, 121, 127, 182, 187, 194, 198, 198, 206, 207, 217, 228, 241, 248, 262, 268, 279, 285, 294, 301, 312, 332, 336, 341, 350, 357, 368, 374, 380, 389, 398, 418, 447, 450, 464]}, "(0, ζ, 0)": {"ζ = 0": [0, 0, 0, 149, 154, 185, 185, 186, 188, 211, 212, 223, 244, 260, 264, 272, 278, 278, 281, 291, 293, 294, 331, 342, 353, 355, 356, 360, 371, 374, 387, 395, 415, 448, 452, 468], "ζ = 1/4*": [59, 71, 108, 155, 162, 163, 174, 190, 197, 209, 210, 220, 241, 241, 260, 272, 275, 285, 285, 288, 290, 301, 325, 336, 351, 353, 356, 369, 372, 379, 389, 392, 423, 447, 452, 464], "ζ = 1/2": [116, 116, 128, 128, 174, 174, 189, 189, 194, 194, 213, 213, 232, 232, 252, 252, 284, 284, 289, 289, 299, 299, 325, 325, 353, 353, 362, 362, 380, 380, 391, 391, 438, 438, 456, 456]}, "(0, 0, ζ)": {"ζ = 0": [0, 0, 0, 149, 154, 183, 185, 186, 188, 211, 212, 223, 257, 260, 264, 267, 272, 278, 282, 290, 293, 294, 331, 342, 353, 355, 356, 360, 371, 372, 395, 413, 415, 449, 452, 461], "ζ = 1/4*": [64, 68, 111, 147, 151, 177, 184, 188, 199, 207, 211, 219, 251, 259, 266, 269, 271, 275, 283, 289, 299, 304, 324, 332, 347, 353, 357, 369, 374, 377, 391, 403, 422, 442, 456, 460], "ζ = 1/2": [114, 114, 124, 124, 182, 182, 185, 185, 203, 203, 213, 213, 252, 252, 261, 261, 267, 267, 292, 292, 306, 306, 325, 325, 345, 345, 363, 363, 384, 384, 388, 388, 432, 432, 458, 458]}}, "density_of_states": {"bin_width_cm-1": 25, "percent_of_modes": [0, 0, 0, 1, 2, 4, 8, 10, 8, 6, 9, 9, 5, 7, 11, 8, 1, 5, 5, 0]}, "mean_frequency_cm-1": 283, "mean_frequency_by_element_cm-1": {"Fe": 295, "As": 203, "S": 352}, "debye_temperature_of_the_mean_frequency_K": 544, "widest_gap_cm-1": 0, "zero_point_energy_meV_per_atom": 52.7, "vibrational_free_energy_meV_per_atom": {"50 K": 53, "100 K": 52, "200 K": 43, "298 K": 25, "600 K": -67, "1000 K": -248}, "vibrational_entropy_J_per_K_mol_atoms": {"50 K": 0.6, "100 K": 3.9, "200 K": 13.1, "298 K": 20.9, "600 K": 36.8, "1000 K": 49.2}, "isochoric_heat_capacity_J_per_K_mol_atoms": {"50 K": 1.9, "100 K": 8.5, "200 K": 17.7, "298 K": 21.2, "600 K": 23.9, "1000 K": 24.6}, "isochoric_specific_heat_at_298_K_J_per_g_K": 0.39, "mean_on_site_force_constant_N_per_m": {"Fe": 308, "As": 197, "S": 247}, "rms_displacement_along_one_axis_at_298_K_Å": {"Fe": 0.05, "As": 0.058, "S": 0.057}, "rms_displacement_along_one_axis_at_0_K_Å": {"Fe": 0.034, "As": 0.035, "S": 0.041}, "rms_displacement_by_axis_at_298_K_Å": {"Fe": {"a": 0.05, "b": 0.05, "c": 0.05}, "As": {"a": 0.058, "b": 0.056, "c": 0.059}, "S": {"a": 0.057, "b": 0.056, "c": 0.055}}}, "measured": ["Measured: heat capacity 68.44 J/(mol K) (arsenopyrite, 298 K).", "Measured: heat capacity 68.43 J/(mol K) (298.15 K, calorimetry from 5 K to above 600 K).", "Measured: standard entropy 68.5 J/(mol K) (arsenopyrite, 298 K).", "Measured: standard entropy 68.49 J/(mol K) (298.15 K, integrated low-temperature calorimetric heat capacity)."], "ground_state": {"method": "r²SCAN", "program": "dft", "energy_above_hull_meV_per_atom": 5, "magnetic_order": "none"}, "notes_on_the_results": {"notes": ["The zone's boundary is listed only where a wave doubles the cell. The softest mode there has 45% of its kinetic energy on As, 32% on Fe and 23% on S, and moves the atoms mostly along c.", "The spectrum has no gap wider than 6 cm⁻¹.", "The remaining notes are on the crystal's structure and ground state.", "At its size, the gap in r²SCAN is typically 20 to 40% too narrow, by our tests, and can be under half the real one."]}, "run_times": {"this_property": ["r²SCAN single point, 82 runs: from 13 s (12 atoms, 320 k-points) to 72 s (24 atoms, 160 k-points) on 16 vCPUs (AMD EPYC), summing to 66 min.", "r²SCAN DFPT permittivity and Born charges with their ground state (12 atoms, 150 k-points, further k-points of its own for the field's response): 33 s on 16 vCPUs (AMD EPYC).", "phonopy, phonon spectrum and thermal properties from given force constants (12 atoms): 3 s on 4 vCPUs (AMD EPYC).", "phonopy, phonon density of states from given force constants (12 atoms): 2 s on 4 vCPUs (AMD EPYC).", "phonopy, phonon dispersion from given force constants (12 atoms): 2 s on 4 vCPUs (AMD EPYC).", "Together these used 18 vCPU-hours."]}}